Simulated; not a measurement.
{"formula": "Sr2SeO5", "space_group": "I4mm", "property": "relaxed structure and formation energy", "method": {"name": "r²SCAN", "program": "dft", "known_error": "On oxides and halides in our tests, it missed measured formation enthalpies by 0.07 eV per atom and volumes by 1% on average. Its competing phases and elements may have used any of our builds. Put on one zero, their energies agreed within 0.13 meV per atom in nine of ten, but about one magnetic run in fifty ended in another state."}, "notes": ["A learned potential took the relaxation's first steps, and DFT finished it. No distortion of lower symmetry was looked for, except any that an order of spins or orbitals brings, so the crystal may be unstable against one.", "The hull is built from a list of measured and predicted phases of these elements, in the same method. Most of those were relaxed by a learned potential and then loosely by DFT, which in a few left the potential's cell as it was.", "A label such as O1 counts that element's sites, in the structure's order.", "The formation energy is relative to fcc Sr (ferromagnetic in r²SCAN, unlike the real metal; the moments lower that metal by about 8 meV per Sr atom), trigonal Se and O₂ molecules.", "Our list of phases has no other structure of this formula, so none was compared.", "The gap in r²SCAN is typically 20 to 30% too narrow, by our tests."], "caution": "Some of these results are doubtful; see the notes after them.", "structure": {"cell": {"a": 5.742, "c": 7.209}, "sites": [["Sr", "4b", 0, 0.5, 0], ["Se", "2a", 0, 0, 0.2314], ["O", "2a", 0, 0, 0.0017], ["O", "8c", 0.2128, 0.2128, 0.2826]], "relaxed_in": "r²SCAN", "before_relaxation": {"source": "a calculated one from the Alexandria database", "space_group": "I4mm", "cell": {"a": 5.82, "c": 7.336}, "sites": [["Sr", "4b", 0, 0.5, 0], ["Se", "2a", 0, 0, 0.2373], ["O", "2a", 0, 0, 0.0076], ["O", "8c", 0.2132, 0.2132, 0.2888]]}}, "values": {"formation_energy_eV_per_atom": -2.056, "energy_above_hull_meV_per_atom": 89, "cohesive_energy_eV_per_atom": 4.6, "band_gap_eV": 2.56, "gap_is_direct": true, "least_direct_gap_eV": 2.56, "density_g_per_cm3": 4.67, "volume_Å3_per_atom": 14.85, "magnetic_order": "none", "dimensions_of_bonding": 3, "is_polar": true, "nearest_neighbours_Å": {"Se–O": 1.66, "Sr–O": 2.58}, "neighbours": {"Sr": "10 O (4 at 2.58, 2 at 2.87 and 4 at 2.89 Å)", "Se": "5 O (1 at 1.66 and 4 at 1.77 Å) [SeO₅ square pyramid]", "O1": "1 Se at 1.66 Å and 4 Sr at 2.87 Å", "O2": "1 Se at 1.77 Å and 4 Sr (2 at 2.58 and 2 at 2.89 Å)"}, "shortest_distances_of_other_pairs_Å": {"Sr–Sr": 3.6}, "lowest_mixture_of_other_formulas": [{"formula": "Sr3SeO6", "space_group": "Cc", "share_of_atoms": 0.625, "formation_energy_eV_per_atom": -2.318, "structure_is_by_analogy": true}, {"formula": "SrSeO4", "space_group": "P2_1/c", "share_of_atoms": 0.375, "formation_energy_eV_per_atom": -1.856, "structure_is_from": "the Materials Project"}], "energy_above_that_mixture_meV_per_atom": 89}, "notes_on_the_results": {"notes": ["In a separate calculation of its elastic constants at 0 K, a strain lowered the structure's energy, so it came out mechanically unstable. These values are for it undistorted.", "Through its 10 O, Sr shares faces with 6 Sr and 2 Se, edges with 2 Se, and corners with 10 Sr. Through its 5 O, Se shares faces with 4 Sr, and edges with 4 Sr.", "No moments survive from a start with parallel spins.", "The band gap is direct, at Γ."]}, "run_times": {"relaxation_and_ground_state": ["The learned potential PET-MAD, first guess at the structure, which DFT may not use (8 atoms): 19 s on 4 vCPUs (AMD EPYC).", "r²SCAN single point, 2 runs (8 atoms): 7 s (72 k-points, spin-polarised) and 8 s (7×7×7 k-mesh) on 4 vCPUs (AMD EPYC).", "r²SCAN relaxation (8 atoms, 72 k-points, 6 steps): 9 s on 4 vCPUs (AMD EPYC).", "r²SCAN single point with band energies, 2 runs (8 atoms, 72 k-points): 7 s (bands at 8 k-points) and 14 s (bands at 61 k-points) on 4 vCPUs (AMD EPYC).", "Together these used 4.3 vCPU-minutes."]}}